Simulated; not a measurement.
{"formula": "IrPTe", "space_group": "P2_13", "property": "piezoelectric response", "method": {"name": "r²SCAN, from the Berry phases and stresses of strained cells, the Born charges and the vibrations at Γ, at 0 K", "program": "dft", "known_error": "In our tests of r²SCAN on three crystals like wurtzite, d₃₃ was 2 to 20% from the measured one, and a soft crystal's coefficients, or those whose electrons' and atoms' parts largely cancel, can be much further off."}, "notes": ["The coefficients are the independent ones of one domain, in Voigt's notation, with x along a and y in the plane of a and b. e is for a held strain, and d for a free crystal.", "The values leave out spin–orbit coupling."], "caution": "The crystal's structure or ground state is in some doubt; see the notes after the results.", "structure": {"cell": {"a": 6.063}, "sites": [["Ir", "4a", 0.2702, 0.2702, 0.2702], ["P", "4a", 0.8686, 0.8686, 0.8686], ["Te", "4a", 0.6294, 0.6294, 0.6294]], "relaxed_in": "r²SCAN", "starting_structure": "a calculated one from the Alexandria database"}, "values": {"largest_longitudinal_e_C_per_m2": 0.19, "largest_longitudinal_d_pC_per_N": 1.0, "largest_shear_d_pC_per_N": 1.8, "size_of_hydrostatic_d_pC_per_N": 0.0, "largest_longitudinal_g_mV_m_per_N": 5.5, "largest_thickness_coupling_k2_percent": 0.1, "largest_shear_thickness_coupling_k2_percent": 0.2, "largest_clamped_film_e31f_C_per_m2": 0.2, "largest_harvesting_figure_GPa": 0.2, "e_C_per_m2": {"e14": 0.17}, "d_pC_per_N": {"d14": 1.8}, "elastic_constants_GPa": {"C11": 365, "C12": 69.8, "C44": 95.0}}, "ground_state": {"method": "r²SCAN", "program": "dft", "energy_above_hull_meV_per_atom": 7, "magnetic_order": "none"}, "notes_on_the_results": {"notes": ["The longitudinal e is largest in size along [111], at +0.19 C/m². Of that, +0.16 comes from the electrons with the atoms held, and +0.03 from the atoms' shifts.", "A plate's most nearly longitudinal thickness vibration has a coupling k² of up to 0.1%, with the plate's normal along [111]. Along it, the static permittivity with the cell held is 20.6, and the stiffness against stretching is 295 GPa. A shear thickness vibration's k² is up to 0.2%, with the normal along (x, y, z) = (0.71, 0.00, 0.71).", "In a film that its substrate holds in the plane, the transverse coefficient e₃₁,f, which is the charge on its faces for a stretch in the plane, is up to 0.20 C/m² in size, with the film's normal along (x, y, z) = (0.39, 0.39, 0.84). The harvesting figure e₃₁,f²/ε is up to 0.2 GPa, with the normal along (x, y, z) = (0.39, 0.39, 0.84), where the film's relative permittivity is 20.6.", "In size, the largest longitudinal d is 1.0 pC/N, along [111]. The largest voltage coefficient g of a plate with electrodes on its faces, which is d over the free crystal's permittivity, both along its normal, is 5.5 mV m/N, along [111]. The largest shear coefficient of any cut is 1.8 pC/N in size, with the field along [001], and the shear in the plane normal to the field. The crystal isn't polar, so an equal pressure on all sides gives no polarisation.", "The remaining notes are on the crystal's structure and ground state.", "Learned potentials relaxed some other structures of this formula and put them higher, and DFT didn't calculate them, so one may still be lower.", "Without spin–orbit coupling, a narrow gap in r²SCAN of a compound of Sb, Te, Hg or Tl can be too wide as well as too narrow."]}, "run_times": {"this_property": ["r²SCAN DFPT Γ-point phonons, permittivity and Born charges with their ground state (12 atoms, 5×5×5 k-mesh, 10×10×10 k-mesh for the field's response in a reduced basis): 6.5 min on 16 vCPUs (Intel Xeon).", "r²SCAN single point with Berry-phase polarisation, 3 runs (12 atoms, 6×6×6 k-mesh): 62 s to 2.6 min each on 4 vCPUs (Intel Xeon), summing to 6.1 min.", "Together these used 2.1 vCPU-hours."]}}